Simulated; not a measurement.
{"formula": "Ti3C2Sb", "space_group": "P6_3/mmc", "property": "orbital make-up of the electronic states", "method": {"name": "r²SCAN, with Löwdin's projections of the states", "program": "our DFT code", "known_error": "In our tests on 61 crystals, our DFT code and VASP agreed within 0.05 eV on a centre and 1 point on a share nine times in ten, but another choice of orbitals often changes a share by 10 to 60% of itself, and typically moves a centre by 0.1 eV, or by 0.3 for an early metal's d and 0.7 for a metal's p."}, "notes": ["Our DFT code projects the states on free atoms' orbitals, made orthogonal by Löwdin's method, and our own script averages over energy, so counts and shares are approximate.", "A shell's centre is the mean energy of the middle 80% of its filled states, over all its element's atoms, and its marks are the means around their 10% and 90% points. Its count includes its share of the bonds, so a formally empty shell has one too.", "Energies are from the Fermi level, and states are counted down to −17 eV. A shell may have gaps between its marks, so its centre is a mean and needn't be a level. Weight in a distant band can pull a mark far out, and the centre too.", "Densities of states are of both spins, and are converged to about 5%, except beside narrow peaks and in dips. Those at the Fermi level are averaged over about 0.1 eV, so beside a steep edge they take in its tail.", "The rest of the states lies in shells that aren't named, such as most elements' outer s, or in no orbital, as between the atoms. Most metals' empty p shells aren't projected on, so their neighbours' counts and shares take in part of that weight.", "These states are calculated without spin–orbit coupling, which would split Sb 5p."], "values": {"filled_shells": {"Ti 3d": {"electrons_per_atom": 2.8, "centre_eV": -3.0, "lower_mark_eV": null, "upper_mark_eV": -0.5}, "C 2p": {"electrons_per_atom": 3.4, "centre_eV": -3.59, "lower_mark_eV": -5.2, "upper_mark_eV": -2.5}, "Sb 5s": {"electrons_per_atom": 1.6, "centre_eV": -10.32, "lower_mark_eV": -13.1, "upper_mark_eV": -5.2}, "Sb 5p": {"electrons_per_atom": 3.5, "centre_eV": null, "lower_mark_eV": null, "upper_mark_eV": -1.5}}, "states_at_the_fermi_level_per_eV_per_atom": 0.4, "mean_states_per_eV_per_atom_in_ranges_from_the_fermi_level": {"−1.5 to 0 eV": 0.27, "−0.3 to 0 eV": 0.39, "0 to 0.3 eV": 0.54, "0 to 1.5 eV": 0.69}, "shares_at_the_fermi_level_percent": {"Ti 3d": 75, "Sb 5p": 15, "C 2p": 5, "Sb 5s": 1, "the rest": 3}, "states_at_the_fermi_level_per_eV_per_atom_of_its_element": {"Ti 3d": 0.6, "C 2p": 0.059, "Sb 5s": 0.028, "Sb 5p": 0.37}}, "structure": {"cell": {"a": 3.175, "c": 18.221}, "sites": [["Ti", "2a", 0, 0, 0], ["Ti", "4f", "1/3", "2/3", 0.1267], ["C", "4f", "1/3", "2/3", 0.5698], ["Sb", "2b", 0, 0, 0.25]], "relaxed_in": "r²SCAN", "starting_structure": "a calculated one, made by putting other elements into a structure from the Materials Project or the Crystallography Open Database and relaxing it with the learned potential PET-OMat"}, "ground_state": {"method": "r²SCAN", "program": "our DFT code", "energy_above_hull_meV_per_atom": 0, "magnetic_order": "none"}, "notes_on_the_results": {"notes": ["Part of Sb 5p lies far down, among the s bands, which pull its lower mark down to −8.3 eV, and can pull its centre too, which comes out at −4.25 eV, so neither is given as a value.", "Part of Ti 3d lies far down, among the s bands, which pull its lower mark down to −7.6 eV, so that isn't given as a value.", "Within 1.5 eV of the Fermi level the density of states, per eV and atom and averaged over about 0.1 eV, is highest (0.88) at +1.45 eV. Within 1.5 eV of the Fermi level it is lowest (0.16) at −1.10 eV."]}, "run_times": {"this_property": ["Our DFT code, r²SCAN single point with density of states (12 atoms, 507 k-points, 2,304-point k-mesh for the density of states): 19 s on 16 vCPUs (AMD EPYC)."]}}